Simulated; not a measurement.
{"formula": "PbBiO2(NO3)", "space_group": "Cm", "property": "refractive index and optical absorption", "method": {"name": "r²SCAN+rVV10 by independent particles, moved to HSE06's gap, without excitons, local fields, phonons or spin–orbit coupling", "program": "dft", "known_error": "In our tests on 54 crystals with direct gaps over 1.2 eV, it missed the refractive index measured below the gap by 3% on average, while Abbe numbers were about a quarter too high, and absorption near the edge was often only half the measured."}, "notes": ["Local fields would lower the index and the absorption most for light polarised perpendicular to its layers. In our tests on four layered semiconductors, that index less the one within the layers was 0.2 to 0.6 too high, so a large birefringence may be half the real one, and a small one many times too small or of the wrong sign. If p, d or f levels of Pb and Bi form a band edge, spin–orbit coupling mixes them, which can brighten a weak or forbidden transition, though not one that parity forbids, and can shrink the spread between polarisations.", "The onsets share the error of HSE06's gap. In our tests on 150 semiconductors to which it gave 1 to 4 eV, HSE06 missed the measured gap by 0.3 eV on average, and was up to about 1 eV too narrow in ionic ones.", "The remaining notes are on the crystal's structure and ground state.", "Without spin–orbit coupling, a wide gap in r²SCAN+rVV10 of an oxide of Bi is typically within about 10% of the measured edge of absorption."], "caution": "Some of these results are doubtful; see the notes after them.", "structure": {"cell": {"a": 5.615, "b": 14.439, "c": 5.642, "beta": 90.1}, "sites": [["Pb", "4b", 0, 0.1593, 0], ["Bi", "4b", 0.0099, 0.326, 0.5002], ["N", "2a", -0.0059, 0, 0.4604], ["N", "2a", 0.5212, 0, 0.9575], ["O", "2a", 0.6669, 0, 0.7903], ["O", "2a", 0.826, 0, 0.3154], ["O", "4b", 0.077, 0.0755, 0.533], ["O", "4b", 0.2569, 0.2488, 0.2632], ["O", "4b", 0.2576, 0.2487, 0.7392], ["O", "4b", 0.4492, 0.0757, 0.0401]], "relaxed_in": "r²SCAN+rVV10", "starting_structure": "a guess, made by putting other elements into another crystal's structure, and relaxing or resizing it with learned potentials"}, "values": {"refractive_index_at_long_wavelengths": 2.11, "electronic_permittivity": 4.46, "refractive_index_at_589_nm": 2.19, "refractive_index_at_589_nm_by_polarisation": {"nearly perpendicular to the ab plane": 2.17, "at 3° from a": 2.19, "along b": 2.2}, "birefringence_at_long_wavelengths": 0.018, "birefringence_at_589_nm": 0.033, "abbe_number": 20, "onset_of_direct_absorption_at_1_per_μm_eV": 3.45, "onset_above_band_gap_eV": 0.22, "onset_of_direct_absorption_at_10_per_μm_eV": 4.27, "direct_absorption_at_589_nm_per_μm": 0, "efficiency_of_an_ideal_solar_cell_0.5_μm_thick_by_direct_absorption_percent": 1.7}, "ground_state": {"method": "r²SCAN+rVV10", "program": "dft", "energy_above_hull_meV_per_atom": 0, "magnetic_order": "none"}, "notes_on_the_results": {"notes": ["Every transition is moved up by 0.87 eV, which makes the least direct gap 3.23 eV, as in HSE06. That is also its band gap.", "The transition across r²SCAN+rVV10's least direct gap, at Γ, is forbidden or nearly so: its Kane energy 2|p|²/m is under 0.01 eV. The first transition at that point whose mean Kane energy is 1 eV or more lies 0.70 eV higher.", "Some polarisation reaches 1 per μm at 3.30 eV, and at 3.75 eV all of them do, a spread of 0.45 eV. The first polarisation lies along b and the last at 24° from a, 90° apart.", "Up to 10 eV, the mean ε₂, smoothed by 0.1 eV, has peaks of 2.9 at 4.5 eV, 7.6 at 6.7 eV and 6.5 at 8.7 eV.", "Spin–orbit coupling, which is left out, narrows the least direct gap by 0.10 eV, and may move the onsets by as much."]}, "run_times": {"this_property": ["HSE06 single point with band energies (16 atoms, 36 k-points, bands at 4 k-points): 36 s on 16 vCPUs (Intel Xeon).", "r²SCAN+rVV10 single point with independent-particle optics (16 atoms, 72 k-points, 113 bands, k·p interpolation between the k-points): 2.4 min on 4 vCPUs (Intel Xeon).", "r²SCAN+rVV10 single point with independent-particle optics (16 atoms, 72 k-points, 1 k-point for the optics, 24 empty bands): 1.7 min on 4 vCPUs (Intel Xeon).", "Together these used 26 vCPU-minutes."]}}